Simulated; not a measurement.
{"formula": "La2PtGe3", "space_group": "Pmm2", "property": "relaxed structure and formation energy", "method": {"name": "r²SCAN", "program": "dft", "known_error": "On alloys and other crystals with few anions or none in our tests, it missed measured formation enthalpies by 0.05 eV per atom and volumes by 1.5% on average. Its competing phases and elements may have used any of our builds. Put on one zero, their energies agreed within 0.13 meV per atom in nine of ten, but about one magnetic run in fifty ended in another state."}, "notes": ["A learned potential took the relaxation's first steps, and DFT finished it. No distortion of lower symmetry was looked for, except any that an order of spins or orbitals brings, so the crystal may be unstable against one.", "The values with spin–orbit coupling rest on a further run, with no atom moved. All the others leave it out.", "The hull is built from a list of measured and predicted phases of these elements, in the same method. Most of those were relaxed by a learned potential and then loosely by DFT, which in a few left the potential's cell as it was.", "In our tests the cohesive energies of 22 transition metals missed by 0.4 eV per atom on average, and a compound carries its elements' errors in proportion.", "The states at the Fermi level are averaged over about 0.1 eV.", "A label such as La1 counts that element's sites, in the structure's order.", "The formation energy is relative to double hcp La, fcc Pt and diamond Ge."], "values": {"formation_energy_eV_per_atom": -1.028, "energy_above_hull_meV_per_atom": 26, "cohesive_energy_eV_per_atom": 5.22, "band_gap_eV": 0.0, "states_at_fermi_level_per_eV_per_atom": 0.39, "unenhanced_sommerfeld_coefficient_mJ_per_K2_per_mol_of_atoms": 0.92, "density_g_per_cm3": 8.21, "volume_Å3_per_atom": 23.29, "magnetic_order": "none", "formation_energy_with_spin_orbit_eV_per_atom": -1.022, "band_gap_with_spin_orbit_eV": 0.0, "states_at_fermi_level_with_spin_orbit_per_eV_per_atom": 0.41, "dimensions_of_bonding": 3, "is_polar": true, "nearest_neighbours_Å": {"Pt–Ge": 2.46, "Ge–Ge": 2.51, "La–Ge": 3.21, "La–Pt": 3.21}, "neighbours": {"La1": "2 Pt at 3.21 Å and 10 Ge (2 at 3.30 and 8 at 3.33 Å)", "La2": "8 Ge (2 at 3.21, 2 at 3.26 and 4 at 3.31 Å) and 4 Pt at 3.33 Å", "Pt": "3 Ge (1 at 2.46 and 2 at 2.48 Å) and 6 La (2 at 3.21 and 4 at 3.33 Å)", "Ge1": "1 Pt at 2.46 Å, 2 Ge at 2.53 Å and 6 La (2 at 3.30 and 4 at 3.31 Å)", "Ge2": "2 Pt at 2.48 Å, 1 Ge at 2.51 Å and 6 La (2 at 3.21 and 4 at 3.33 Å)", "Ge3": "3 Ge (1 at 2.51 and 2 at 2.53 Å) and 6 La (2 at 3.26 and 4 at 3.33 Å)"}, "lowest_mixture_of_other_formulas": [{"formula": "La3Pt2Ge4", "space_group": "C2/m", "share_of_atoms": 0.6, "formation_energy_eV_per_atom": -1.111, "structure_is_by_analogy": true}, {"formula": "La3Ge5", "space_group": "Fdd2", "share_of_atoms": 0.267, "formation_energy_eV_per_atom": -0.855, "structure_is_from": "the Materials Project"}, {"formula": "LaPtGe2", "space_group": "Cmcm", "share_of_atoms": 0.133, "formation_energy_eV_per_atom": -1.011, "structure_is_by_analogy": true}], "energy_above_that_mixture_meV_per_atom": 2}, "structure": {"cell": {"a": 4.308, "b": 4.42, "c": 7.339}, "sites": [["La", "1a", 0, 0, 0], ["La", "1b", 0, 0.5, 0.4952], ["Pt", "1c", 0.5, 0, 0.3242], ["Ge", "1c", 0.5, 0, 0.6595], ["Ge", "1d", 0.5, 0.5, 0.17], ["Ge", "1d", 0.5, 0.5, 0.8282]], "relaxed_in": "r²SCAN", "before_relaxation": {"source": "a calculated one, made by putting other elements into a structure from the Materials Project or the Crystallography Open Database and relaxing it with the learned potential PET-OMat", "space_group": "Pmm2", "cell": {"a": 4.303, "b": 4.42, "c": 7.436}, "sites": [["La", "1a", 0, 0, 0], ["La", "1b", 0, 0.5, 0.4942], ["Pt", "1c", 0.5, 0, 0.3255], ["Ge", "1c", 0.5, 0, 0.658], ["Ge", "1d", 0.5, 0.5, 0.1712], ["Ge", "1d", 0.5, 0.5, 0.8316]]}}, "notes_on_the_results": {"notes": ["The crystal lies 26 meV per atom above another structure of this formula, one from Alexandria in space group Fmmm. That structure has a formation energy of −1.054 eV per atom and 23.3 Å³ per atom, and is listed with 12 atoms in its primitive cell. On its own mesh of k-points, that structure's gap is zero in r²SCAN.", "No lower state came from starting with parallel spins."]}, "run_times": {"relaxation_and_ground_state": ["The learned potential PET-MAD, first guess at the structure, which DFT may not use (6 atoms): 13 s on 4 vCPUs (AMD EPYC).", "r²SCAN single point, 5 runs (6 atoms): from 13 s (224 k-points, light settings) to 29 s (640 k-points) on 4 vCPUs (AMD EPYC), summing to 97 s.", "r²SCAN relaxation (6 atoms, 280 k-points, 5 steps): 25 s on 4 vCPUs (AMD EPYC).", "r²SCAN single point with band energies (6 atoms, 336 k-points, bands at 282 k-points): 10 s on 16 vCPUs (AMD EPYC).", "r²SCAN single point with density of states (6 atoms, 128 k-points, 1,024-point k-mesh for the density of states): 28 s on 4 vCPUs (AMD EPYC).", "r²SCAN+SOC single point with density of states (6 atoms, 128 k-points, 1,024-point k-mesh for the density of states): 30 s on 16 vCPUs (AMD EPYC).", "Together these used 22 vCPU-minutes."]}}